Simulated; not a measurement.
{"material": "Tl(0001) on Y₂Si₂O₇(110) (thortveitite structure)", "family": "metal films on oxides and halides", "design": {"metal": "Tl(0001)", "substrate": "Y2Si2O7(110)"}, "interface": "Tl(0001) on Y₂Si₂O₇(110) (thortveitite structure)", "metal_structure": "hcp", "model": "A clean film on a clean face, at 0 K. It is strained to a common cell with at least six of its atoms to a layer, and never to a smaller one or a multiple of that, even where the two lattices match, so it usually meets the face at many different sites. The work of adhesion is the work to part them, or twice the metal's surface energy if that is less. The contact angle follows from it by the Young–Dupré equation.", "method": "r²SCAN+rVV10 with PAW at 450 eV, in the DFT code. The learned potential PET-MAD searched for the face's reconstruction and the film's placing, and DFT relaxed the lowest that it found, with the ceramic's lower half held and the film's outer layers rigid. There is no dipole correction. Each material's crystal and surface energy, and an insulator's band edges, were calculated once beforehand, and aren't among this design's timed runs.", "check_against_measurements": {"summary": "The work of adhesion was compared with published wetting, mostly read at second hand (Harding 1970, Ogino 1973, Li 1992, Gladkikh 2015, and others). Nearly all is of liquid drops, whose works were divided by 0.78, the median ratio of the liquids' measured tensions to the calculated surface energies. On 46 pairs, changes were 0.73 J/m² off, against 0.84 for predicting none, but changes of substrate alone were no better than predicting none, and Fe, Co and Ni on silica came out about 1 J/m² too low. So the least change is supported only for a change of metal. A single contact angle, fitted to all pairs, does better, at 0.60. Pairs that reacted in the laboratory were left out, though some are allowed here, such as Ti on MgO. The angle was not scored, and the height and the barrier are unchecked. Three pairs that were found later, on Y₂O₃ and BaTiO₃, were missed by 0.4 to 0.6 J/m², and leave those figures nearly as they are. Only 16 of the listed crystals were compared, so the rest are unchecked, as are films of Sb, Bi and compounds.", "properties": {"work of adhesion": {"bar": "missed, with an error in a change of 0.73 J/m² where at most 0.45 was allowed, and 73% of signs right where 80% were needed", "least_change_taken_as_resolved": "0.8 J/m²"}}, "failed": {"a work of adhesion's change between two substrates": "an error in a change of 0.68 J/m², against a bar of 0.45 and 0.60 for predicting no change"}}, "work_of_adhesion_J_per_m2": 0.49, "work_to_part_J_per_m2": 0.49, "work_to_part_before_sides_relax_J_per_m2": 0.52, "work_to_part_by_PET_MAD_J_per_m2": 0.32, "given_back_as_sides_relax_J_per_m2": {"film": 0.01, "ceramic": 0.02}, "contact_angle_degrees": 88, "metal_surface_energy_J_per_m2": 0.47, "ceramic_surface_energy_mean_of_both_faces_J_per_m2": 1.31, "first_layer_above_highest_ceramic_atom_angstrom": 2.64, "first_layer_to_nearest_ceramic_atom": {"Tl–O": {"least_angstrom": 2.73, "mean_angstrom": 3.16, "film_atoms": 10, "film_atoms_near_the_least": 5, "near_means_within_angstrom": 0.35}, "Tl–Y": {"least_angstrom": 3.45, "mean_angstrom": 3.83, "film_atoms": 10, "film_atoms_near_the_least": 6, "near_means_within_angstrom": 0.35}, "Tl–Si": {"least_angstrom": 3.54, "mean_angstrom": 4.16, "film_atoms": 10, "film_atoms_near_the_least": 2, "near_means_within_angstrom": 0.35}}, "in_the_top_angstrom_of_a_cell_of_the_bare_face": "2 O, 1 Y and 1 Si", "area_angstrom2": 105.7, "film_principal_strains": [0.0399, -0.0354], "angle_as_laid_between_film_shortest_in_plane_bond_and_face_shortest_repeat_degrees": 18.0, "k_mesh": [3, 2, 1], "electron_barrier_with_HSE06_edges_eV": 2.19, "ceramic_HSE06_gap_on_its_mesh_eV": 6.62, "barrier_range_over_the_middle_atoms_eV": 0.33, "barrier_definition": "The bulk's HSE06 conduction edge, lined up on the electrostatic potential at the slab's middle atoms, less the slab's r²SCAN+rVV10 Fermi level. The range is the span of those atoms' line-ups. That span is between single sites of a thin, relaxed slab, and isn't the mean's error. In 173 test designs the innermost atoms alone moved the mean by at most about 0.25 eV.", "bulk_HSE06_and_r2SCAN_edges_seconds_on_16_CPUs": 20, "crystals": ["Y₂Si₂O₇ is indexed in C2/m, with a = 6.875 Å, b = 8.963 Å, c = 4.717 Å, β = 101.7°, as DFT relaxed it. It started from the Crystallography Open Database's entry 2013549, which PET-MAD relaxed first."], "structure_relaxed_by_PET_MAD": {"cell_angstrom": [[-9.434, 0.0, 0.0], [-3.318, -11.209, 0.0], [0.0, 0.0, 31.73]], "elements": ["O", "O", "O", "O", "O", "O", "O", "O", "Y", "Y", "Y", "Y", "Si", "Si", "Si", "Si", "O", "O", "O", "O", "O", "O", "O", "O", "O", "O", "O", "O", "Si", "Si", "Si", "Si", "Y", "Y", "Y", "Y", "O", "O", "O", "O", "O", "O", "O", "O", "O", "O", "O", "O", "O", "O", "O", "O", "Y", "Y", "Y", "Y", "Si", "Si", "Si", "Si", "O", "O", "O", "O", "O", "O", "O", "O", "O", "O", "O", "O", "Si", "Si", "Si", "Si", "Y", "Y", "Y", "Y", "O", "O", "O", "O", "O", "O", "O", "O", "Tl", "Tl", "Tl", "Tl", "Tl", "Tl", "Tl", "Tl", "Tl", "Tl", "Tl", "Tl", "Tl", "Tl", "Tl", "Tl", "Tl", "Tl", "Tl", "Tl", "Tl", "Tl", "Tl", "Tl", "Tl", "Tl", "Tl", "Tl", "Tl", "Tl", "Tl", "Tl", "Tl", "Tl", "Tl", "Tl", "Tl", "Tl", "Tl", "Tl"], "positions_angstrom": [[-6.94, -2.577, 5.726], [-2.223, -2.577, 5.726], [-6.241, -8.182, 5.726], [-10.958, -8.182, 5.726], [-3.75, -4.874, 5.5], [-8.467, -4.874, 5.5], [-12.484, -10.479, 5.5], [-7.768, -10.479, 5.5], [-5.968, -0.68, 6.073], [-1.251, -0.68, 6.073], [-5.269, -6.285, 6.073], [-9.986, -6.285, 6.073], [-7.618, -3.858, 6.428], [-2.901, -3.858, 6.428], [-6.918, -9.462, 6.428], [-11.635, -9.462, 6.428], [-6.497, -4.857, 7.148], [-1.78, -4.857, 7.148], [-5.798, -10.462, 7.148], [-10.514, -10.462, 7.148], [-8.536, -3.304, 7.691], [-3.819, -3.304, 7.691], [-7.837, -8.909, 7.691], [-3.12, -8.909, 7.691], [-5.314, -1.093, 8.093], [-0.597, -1.093, 8.093], [-4.614, -6.698, 8.093], [-9.331, -6.698, 8.093], [-4.444, -2.289, 8.805], [-9.161, -2.289, 8.805], [-3.745, -7.894, 8.805], [-8.462, -7.894, 8.805], [-6.103, -5.302, 9.303], [-10.82, -5.302, 9.303], [-5.404, -10.906, 9.303], [-10.121, -10.906, 9.303], [-7.989, -1.587, 9.692], [-3.272, -1.587, 9.692], [-7.29, -7.192, 9.692], [-2.573, -7.192, 9.692], [-5.394, -3.239, 9.723], [-10.11, -3.239, 9.723], [-4.694, -8.843, 9.723], [-9.411, -8.843, 9.723], [-7.525, -4.584, 10.893], [-2.799, -4.588, 10.903], [-6.829, -10.189, 10.911], [-11.536, -10.193, 10.901], [-5.676, -0.576, 11.086], [-0.955, -0.574, 11.088], [-4.974, -6.174, 11.088], [-9.696, -6.18, 11.082], [-6.838, -2.501, 11.373], [-2.121, -2.5, 11.374], [-6.137, -8.102, 11.358], [-10.858, -8.105, 11.372], [-8.46, -5.488, 11.87], [-3.733, -5.494, 11.881], [-7.76, -11.104, 11.886], [-12.468, -11.102, 11.879], [-8.283, -1.066, 12.632], [-3.572, -1.072, 12.624], [-7.594, -6.664, 12.618], [-2.871, -6.673, 12.629], [-4.276, -4.402, 12.971], [-9.016, -4.39, 12.95], [-3.582, -10.003, 12.962], [-8.321, -10.042, 12.998], [-6.339, -2.887, 13.544], [-1.637, -2.873, 13.546], [-5.668, -8.502, 13.512], [-10.379, -8.495, 13.54], [-5.214, -3.893, 14.223], [-9.948, -3.886, 14.211], [-4.536, -9.492, 14.196], [-9.26, -9.497, 14.232], [-7.573, -1.484, 14.654], [-2.867, -1.45, 14.648], [-6.874, -7.076, 14.623], [-2.164, -7.074, 14.653], [-9.08, -2.944, 15.2], [-4.356, -2.938, 15.207], [-8.403, -8.515, 15.193], [-3.71, -8.513, 15.189], [-5.876, -5.189, 14.913], [-10.6, -5.178, 14.919], [-5.19, -10.77, 14.919], [-9.941, -10.766, 14.958], [-8.213, -8.24, 17.889], [-10.715, -10.425, 17.711], [-9.833, -13.735, 17.937], [-14.107, -9.224, 17.676], [-13.324, -12.684, 17.822], [-9.098, -4.783, 17.615], [-16.7, -11.491, 17.995], [-15.945, -14.938, 17.664], [-11.58, -7.006, 18.137], [-15.148, -5.872, 17.838], [-7.593, -5.917, 20.733], [-10.124, -8.198, 20.776], [-9.26, -11.531, 20.709], [-13.598, -7.027, 20.723], [-12.694, -10.408, 20.681], [-11.787, -13.766, 20.691], [-16.101, -9.31, 20.739], [-15.209, -12.679, 20.73], [-10.984, -4.78, 20.682], [-17.754, -14.887, 20.682], [-8.128, -8.024, 23.472], [-10.678, -10.266, 23.472], [-9.787, -13.629, 23.472], [-14.12, -9.145, 23.472], [-13.228, -12.508, 23.472], [-9.019, -4.662, 23.472], [-16.67, -11.387, 23.472], [-15.779, -14.75, 23.472], [-11.569, -6.903, 23.472], [-15.011, -5.782, 23.472], [-7.575, -6.156, 26.23], [-10.125, -8.398, 26.23], [-9.234, -11.761, 26.23], [-13.567, -7.277, 26.23], [-12.675, -10.64, 26.23], [-11.784, -14.003, 26.23], [-16.117, -9.519, 26.23], [-15.226, -12.882, 26.23], [-11.016, -5.035, 26.23], [-17.776, -15.124, 26.23]]}, "structure_relaxed_by_DFT": {"cell_angstrom": [[-9.434, 0.0, 0.0], [-3.318, -11.209, 0.0], [0.0, 0.0, 31.73]], "elements": ["O", "O", "O", "O", "O", "O", "O", "O", "Y", "Y", "Y", "Y", "Si", "Si", "Si", "Si", "O", "O", "O", "O", "O", "O", "O", "O", "O", "O", "O", "O", "Si", "Si", "Si", "Si", "Y", "Y", "Y", "Y", "O", "O", "O", "O", "O", "O", "O", "O", "O", "O", "O", "O", "O", "O", "O", "O", "Y", "Y", "Y", "Y", "Si", "Si", "Si", "Si", "O", "O", "O", "O", "O", "O", "O", "O", "O", "O", "O", "O", "Si", "Si", "Si", "Si", "Y", "Y", "Y", "Y", "O", "O", "O", "O", "O", "O", "O", "O", "Tl", "Tl", "Tl", "Tl", "Tl", "Tl", "Tl", "Tl", "Tl", "Tl", "Tl", "Tl", "Tl", "Tl", "Tl", "Tl", "Tl", "Tl", "Tl", "Tl", "Tl", "Tl", "Tl", "Tl", "Tl", "Tl", "Tl", "Tl", "Tl", "Tl", "Tl", "Tl", "Tl", "Tl", "Tl", "Tl", "Tl", "Tl", "Tl", "Tl"], "positions_angstrom": [[-6.94, -2.577, 5.726], [-2.223, -2.577, 5.726], [-6.241, -8.182, 5.726], [-10.958, -8.182, 5.726], [-3.75, -4.874, 5.5], [-8.467, -4.874, 5.5], [-12.484, -10.479, 5.5], [-7.768, -10.479, 5.5], [-5.968, -0.68, 6.073], [-1.251, -0.68, 6.073], [-5.269, -6.285, 6.073], [-9.986, -6.285, 6.073], [-7.618, -3.858, 6.428], [-2.901, -3.858, 6.428], [-6.918, -9.462, 6.428], [-11.635, -9.462, 6.428], [-6.497, -4.857, 7.148], [-1.78, -4.857, 7.148], [-5.798, -10.462, 7.148], [-10.514, -10.462, 7.148], [-8.536, -3.304, 7.691], [-3.819, -3.304, 7.691], [-7.837, -8.909, 7.691], [-3.12, -8.909, 7.691], [-5.314, -1.093, 8.093], [-0.597, -1.093, 8.093], [-4.614, -6.698, 8.093], [-9.331, -6.698, 8.093], [-4.444, -2.289, 8.805], [-9.161, -2.289, 8.805], [-3.745, -7.894, 8.805], [-8.462, -7.894, 8.805], [-6.103, -5.302, 9.303], [-10.82, -5.302, 9.303], [-5.404, -10.906, 9.303], [-10.121, -10.906, 9.303], [-7.989, -1.587, 9.692], [-3.272, -1.587, 9.692], [-7.29, -7.192, 9.692], [-2.573, -7.192, 9.692], [-5.394, -3.239, 9.723], [-10.11, -3.239, 9.723], [-4.694, -8.843, 9.723], [-9.411, -8.843, 9.723], [-7.532, -4.582, 10.858], [-2.811, -4.582, 10.858], [-6.835, -10.187, 10.867], [-11.544, -10.19, 10.857], [-5.679, -0.577, 11.068], [-0.962, -0.571, 11.072], [-4.98, -6.174, 11.068], [-9.699, -6.179, 11.068], [-6.845, -2.502, 11.382], [-2.13, -2.501, 11.381], [-6.144, -8.105, 11.366], [-10.868, -8.106, 11.38], [-8.464, -5.478, 11.854], [-3.743, -5.476, 11.856], [-7.765, -11.088, 11.862], [-12.473, -11.087, 11.856], [-8.29, -1.041, 12.618], [-3.576, -1.041, 12.618], [-7.596, -6.643, 12.61], [-2.879, -6.64, 12.617], [-4.295, -4.337, 12.899], [-9.022, -4.342, 12.899], [-3.587, -9.943, 12.899], [-8.335, -9.974, 12.922], [-6.369, -2.882, 13.538], [-1.66, -2.873, 13.534], [-5.687, -8.502, 13.508], [-10.401, -8.482, 13.534], [-5.212, -3.869, 14.19], [-9.943, -3.863, 14.184], [-4.522, -9.472, 14.17], [-9.255, -9.472, 14.195], [-7.578, -1.456, 14.659], [-2.861, -1.433, 14.655], [-6.867, -7.057, 14.627], [-2.166, -7.045, 14.655], [-9.089, -2.909, 15.168], [-4.36, -2.909, 15.17], [-8.397, -8.495, 15.155], [-3.703, -8.487, 15.156], [-5.831, -5.186, 14.878], [-10.562, -5.167, 14.893], [-5.135, -10.772, 14.888], [-9.9, -10.758, 14.916], [-8.228, -8.173, 17.863], [-10.718, -10.378, 17.698], [-9.819, -13.778, 17.89], [-14.175, -9.268, 17.695], [-13.276, -12.67, 17.812], [-9.128, -4.771, 17.63], [-16.802, -11.483, 17.928], [-15.858, -14.89, 17.675], [-11.652, -7.041, 18.104], [-15.047, -5.847, 17.808], [-7.561, -5.905, 20.583], [-10.095, -8.17, 20.656], [-9.272, -11.543, 20.592], [-13.629, -7.068, 20.626], [-12.629, -10.407, 20.541], [-11.78, -13.805, 20.577], [-16.095, -9.337, 20.606], [-15.187, -12.651, 20.588], [-11.01, -4.794, 20.558], [-17.708, -14.866, 20.552], [-8.124, -8.026, 23.257], [-10.674, -10.268, 23.257], [-9.783, -13.63, 23.257], [-14.116, -9.147, 23.257], [-13.225, -12.509, 23.257], [-9.015, -4.663, 23.257], [-16.666, -11.388, 23.257], [-15.775, -14.751, 23.257], [-11.566, -6.905, 23.257], [-15.007, -5.784, 23.257], [-7.571, -6.158, 26.015], [-10.121, -8.399, 26.015], [-9.23, -11.762, 26.015], [-13.563, -7.278, 26.015], [-12.672, -10.641, 26.015], [-11.78, -14.004, 26.015], [-16.113, -9.52, 26.015], [-15.222, -12.883, 26.015], [-11.012, -5.037, 26.015], [-17.772, -15.125, 26.015]]}, "run_times": ["search of a film's placings with PET-MAD (128 atoms): 92 s on 16 vCPUs (AMD EPYC).", "r²SCAN+rVV10 relaxation of a slab, 5 runs (40 to 128 atoms): 37 to 280 s each on 16 vCPUs (AMD EPYC, Intel Xeon).", "r²SCAN+rVV10 levels of a slab (128 atoms): 55 s on 16 vCPUs (AMD EPYC)."]}